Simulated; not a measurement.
{"step": "COOH* → CO2* + H*", "face": "tetragonal WSi₂(112)", "about": "Part of a network of reactions for the thermal atomic layer deposition of WSi2 on itself. The slab was cut from the crystal at rev-vdW-DF2's lattice (a = 3.226, c = 7.858 Å), and is 8.4 Å thick, with its lowest 57% of atoms held and Si outermost. In rev-vdW-DF2 it had the lowest surface energy of 19 endings of 9 low-index faces that aren't polar, each in its smallest cell, at chemical potentials midway between those of the film's equilibria with its two neighbouring solids. In rev-vdW-DF2's tests of this slab with Cl, CO and an adatom, a finer k-mesh than the energies' moved an energy of adsorption by up to 0.005 eV (0.3%), a wider cell (where the site was the same) by 0.04 eV (2.4%), and more held layers by 0.09 eV (5.5%), where the percentages are of those energies' mean size. Its outer atoms shift off their symmetric places, in patterns that lie within 0.02 eV a cell of one another. The film is taken to be this form of the crystal, though it may grow in another, or be amorphous.", "method": "Plane-wave PAW DFT in our DFT code. rev-vdW-DF2 made the structures and vibrations, from starts that learned potentials proposed, and r²SCAN+rVV10, optB88-vdW and RPBE are single points on those structures. optB88-vdW is close kin to rev-vdW-DF2, so their agreement shows little, and RPBE has no dispersion, so it binds large fragments too weakly. A star marks what is adsorbed. Each fragment is alone in its cell on a clean face, where a film that grows is crowded and rough. Energies are electronic, with no zero-point energy unless they say so. The slab is W24Si60, with its lowest 48 atoms held, in a cell of 1.24 nm² by 25 Å, with a dipole correction. Its k-mesh is 2×2 shifted for structures and 3×3 for energies, which are extrapolated from a Gaussian smearing of 0.2 eV. Each energy had a search for lower electronic states. rev-vdW-DF2's also tested for a magnet, and the other methods have spin only where it found one. Wavenumbers are with the slab held still, so by the reduced mass the stretch of a bond to one of its atoms is too low, by up to about half where that atom is much the lighter. Reactants and products are each at their lowest found, and apart, from runs that aren't among those timed here. Atoms count as bonded within 1.22 times the sum of their covalent radii plus 0.1 Å, and hollows of different stacking aren't told apart.", "search": "The learned potential PET-MAD began 18 scans and 40 guesses with the bonds half made, and refined the lowest, which it also tried at 24 other places. Another learned potential climbed from 32 copies of the lowest tops. DFT tried 2 of the lowest paths, and a lower one may exist. Moves between sites and conformers are taken to be faster than the step. One calculator jumped between all these structures, which is the likely cause of any warning on its trajectory's energy.", "known_errors": ["Against 15 barriers of small molecules on Ru, Rh, Ir and NiAl, derived from measurements (three are those of functionals that match molecular beams, one of them RPBE), the mean absolute error was 0.41 eV (46% of the mean size) in rev-vdW-DF2, 0.50 (55%) in r²SCAN+rVV10, 0.35 (39%) in optB88-vdW and 0.16 (18%) in RPBE. On average rev-vdW-DF2 put the 7 from the gas 0.56 eV (77%) too low, the 5 splittings on the surface 0.29 eV (31%) too low and the 3 recombinations 0.28 eV (22%) too high. In rev-vdW-DF2, 29 differences between them of over 0.2 eV (0.87 on average) were 58% off, and 86% had the right sign. So rev-vdW-DF2 missed our pass mark (0.2 eV and 25%, with differences under 50% off and 85% right in sign). RPBE met it. Trends between faces are barely tested. No measured case had a halogen, a precursor or a large ligand, or was on Mo or a silicide.", "A random 162 steps were searched again on PET-MAD alone, about three times as hard and from another seed. In rev-vdW-DF2 its top was over 0.1 eV lower (about 14% of a typical barrier) in 24, and that much higher in 11. Only 10 of the lower ones were converged saddles that lead to the products, and those were at most 0.5 eV lower.", "As a test of the program alone, VASP made r²SCAN+rVV10 single points on the same structures for 1099 steps of smaller fragments without spin. Its barriers differed from our DFT code's by a mean 0.004 eV (0.6% of their mean size), and by at most 0.03."], "outcome": "The top is a saddle that was converged on DFT's forces, with a negative curvature along its mode. DFT relaxations from its two sides gave the structures before and after it. Those could stop at 0.05 eV/Å, so either may be a shelf and no true minimum.", "top_above_the_reactants_eV": {"rev-vdW-DF2": 0.16, "r²SCAN+rVV10": 0.2, "optB88-vdW": 0.16, "RPBE": 0.15, "range": "0.05 eV, 30% of their mean size (0.04 eV without RPBE)"}, "reaction_energy_eV": {"rev-vdW-DF2": -0.87, "r²SCAN+rVV10": -0.89, "optB88-vdW": -0.91, "RPBE": -0.85, "range": "0.06 eV, 7% of their mean size (0.04 eV without RPBE)", "signs": "agree"}, "rates": {"about": "By transition-state theory, at kT/h over the highest in free energy of the top and the two sides, with no tunnelling, diffusion or count of equivalent paths. Where two fragments meet, a constant is per site, and is to be multiplied by both coverages. The adsorbate's atoms vibrate harmonically on a rigid slab, with imaginary modes and those under 50 cm⁻¹ raised to that, which understates the entropy of what is loosely bound.", "°C": [200, 300, 400], "forward": {"rev-vdW-DF2_zero_point_change_to_the_top_eV": -0.15, "rev-vdW-DF2_prefactor_over_the_top_at_300_°C_per_s": "7.2e+12", "log10_rate_constant_per_s": {"rev-vdW-DF2": [12.6, 12.7, 12.8], "r²SCAN+rVV10": [12.2, 12.4, 12.5], "optB88-vdW": [12.6, 12.7, 12.8], "RPBE": [12.7, 12.8, 12.9], "range": [0.5, 0.4, 0.4], "range_without_RPBE": [0.4, 0.3, 0.3]}}, "backward": {"rev-vdW-DF2_zero_point_change_to_the_top_eV": -0.05, "rev-vdW-DF2_prefactor_over_the_top_at_300_°C_per_s": "1.2e+13", "log10_rate_constant_per_s": {"rev-vdW-DF2": [2.6, 4.4, 5.7], "r²SCAN+rVV10": [1.9, 3.9, 5.3], "optB88-vdW": [2.2, 4.1, 5.5], "RPBE": [2.8, 4.6, 5.9], "range": [0.9, 0.7, 0.6], "range_without_RPBE": [0.7, 0.5, 0.4]}}}, "in_rev-vdW-DF2": {"apart": {"COOH*": "O to 1 Si; C to 1 Si and 1 W", "H*": "H to 1 Si", "CO2*": "O to 1 Si (×2); C to 1 Si and 1 W"}, "along_the_path": {"before": {"eV_against_the_top_on_the_structures_mesh": -0.16, "parting_O3–H4_Å": 1.01, "bonded": "O to 1 Si; C to 1 Si and 1 W"}, "top": {"eV_against_the_top_on_the_structures_mesh": 0.0, "parting_O3–H4_Å": 1.27, "bonded": "O to 1 Si; C to 1 Si and 1 W; H to 1 Si"}, "after": {"eV_against_the_top_on_the_structures_mesh": -0.6, "parting_O3–H4_Å": 2.48, "bonded": "O to 1 Si; C to 1 Si and 1 W; H to 1 Si"}}, "at_the_top": {"bonds_to_the_slab_Å": {"O1–Si(s)": [1.72], "C2–W(s)": [2.29], "C2–Si(s)": [2.31], "H4–Si(s)": [1.74]}, "own_bonds_Å": {"O1–C2": 1.35, "C2–O3": 1.26}, "bader_charge_e": -1.09, "bader_charges_e": {"O1": -1.3, "C2": 1.11, "O3": -1.06, "H4": 0.17}, "work_function_eV": {"clean": 4.63, "with_it": 4.96}, "d_band_centre_of_the_bonded_atoms_when_clean_eV": -0.31, "largest_move_of_a_slab_atom_Å": 0.21, "wavenumbers_cm-1": "1208i 91 168 258 346 501 535 807 835 1064 1314 1496", "structure_Å": "O1 0.00 0.00 1.53; C2 0.85 0.99 1.17; O3 1.37 1.59 2.14; H4 2.22 2.39 1.63; Si(s) -0.34 -0.57 -0.06; W(s) 1.09 1.29 -1.09; Si(s) 2.98 2.91 0.16"}}, "run_times": ["a search for a fragment's poses with the learned potential PET-MAD (88 atoms): 897 s on 16 vCPUs (AMD EPYC).", "a search for a step's saddles with the learned potential PET-MAD (88 atoms): 607 s on 16 vCPUs (AMD EPYC).", "rev-vdW-DF2 search for a saddle and its ends in our DFT code, with the learned potential PET-MAD choosing the steps (88 atoms): 632 s on 16 vCPUs (AMD EPYC).", "rev-vdW-DF2 relaxation of a slab in our DFT code (84 atoms): 26 s on 16 vCPUs (AMD EPYC).", "rev-vdW-DF2 single point on a slab in our DFT code, with a search for lower electronic states, 3 runs (84 to 88 atoms): 16 to 291 s each on 16 vCPUs (AMD EPYC).", "r²SCAN+rVV10 single point on a slab in our DFT code, with a search for lower electronic states, 2 runs (84 to 88 atoms): 82 to 154 s each on 16 vCPUs (AMD EPYC).", "optB88-vdW single point on a slab in our DFT code, with a search for lower electronic states, 2 runs (84 to 88 atoms): 29 to 52 s each on 16 vCPUs (AMD EPYC).", "RPBE single point on a slab in our DFT code, with a search for lower electronic states, 2 runs (84 to 88 atoms): 19 to 47 s each on 16 vCPUs (AMD EPYC).", "searches for saddles and their ends with a learned potential, and not DFT (88 atoms): 22 s on one shared H100.", "rev-vdW-DF2 force constants of an adsorbate by finite differences in our DFT code (88 atoms): 429 s on 16 vCPUs (AMD EPYC)."]}